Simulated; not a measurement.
{"formula": "PtS", "space_group": "P4_2/m", "property": "surface energy and band edges", "of": {"face": "(0 0 1)", "terminations": ["Pt, with 2 S at 0.15 Å beneath it as cut", "2 S, with 3 Pt at 1.50 Å beneath it as cut"]}, "method": {"name": "r²SCAN on a slab, with HSE06 for the band edges that are marked so", "program": "dft", "known_error": "We haven't tested such a face's values against measurement."}, "notes": ["The surface stress is rough: in our test on one face of a metal, it went from 0.8 to 1.9 N/m with the mesh and the thickness.", "The cut breaks 14.4 Pt–S (2.34 to 2.35 Å) bonds per nm², for the two new faces together.", "The slab's two sides differ, so its energy and stress are their means, and any pair of numbers is in the order of the terminations.", "The slab is bare and stoichiometric. A learned potential (PET-OMat) chose its cut and starting positions, from which r²SCAN relaxed it, with its middle held. A reconstruction may have been missed.", "The values leave out spin–orbit coupling.", "The remaining notes are on the crystal's structure and ground state.", "A real form can lie above another if it is made at high pressure or temperature. DFT can also misrank two forms, as r²SCAN puts rutile above anatase, and hcp Co above bcc."], "caution": "Some of these results are doubtful; see the notes after them.", "values": {"mean_surface_energy_J_per_m2": 1.48, "ionisation_energy_eV": null, "electron_affinity_eV": null, "mean_tensile_surface_stress_averaged_over_directions_N_per_m": 0.9, "outer_atoms_move_out_from_slab_middle_A": [{"Pt": -0.65}, {"S": -0.11}]}, "structure": {"cell": {"a": 6.449, "c": 6.618}, "sites": [["Pt", "2c", 0, 0.5, 0], ["Pt", "2e", 0, 0, 0.25], ["Pt", "4j", 0.4709, 0.2557, 0], ["S", "8k", 0.1936, 0.3073, 0.227]], "relaxed_in": "r²SCAN", "starting_structure": "a calculated one from the Materials Project", "slab": {"atoms": 48, "thickness_A": 19.9, "surface_cell": {"a": 6.45, "b": 6.45, "gamma": 90.0}}}, "ground_state": {"method": "r²SCAN", "program": "dft", "energy_above_hull_meV_per_atom": 36, "magnetic_order": "none"}, "notes_on_the_results": {"notes": ["Once relaxed, the slab seems to have an electric field inside, which tilts its levels from one face to the other. So its levels are unreliable, and aren't given as values.", "Relaxing forms new Pt–S bonds of 2.46 Å in place of severed ones.", "It moves S atoms by up to 1.3 Å, so the values are of a face that has rearranged, and may no longer end as it was cut.", "The slab has no gap, because its faces have states of their own or charge passes between them. Moments or a larger reconstruction could open a gap and lower the energy.", "Another cut of this face gives 1.38 J/m².", "Another cut of this face gives 1.4 J/m², as the mean of its two sides.", "The remaining notes are on the crystal's structure and ground state.", "The crystal lies 36 meV per atom above another structure of this formula, a measured one (COD 1011334) in space group P4_2/mmc.", "In r²SCAN, a gap as narrow as this crystal's is often half the real one, or less."]}, "run_times": {"this_property": ["The learned potential PET-OMat, first guess at the structure, which DFT may not use (16 atoms): 12 s on 4 vCPUs (Intel Xeon).", "The learned potential PET-OMat, screening and relaxations of candidate slabs, 5 runs: from 87 s (at most 128 atoms, 1 face) to 12 min (at most 128 atoms, 13 faces) on 16 vCPUs, summing to 21 min.", "r²SCAN relaxation in a fixed cell, 13 runs (cell with vacuum): from 2.9 min (32 atoms, 16 k-points, 5 steps) to 68 min (96 atoms, 18 k-points, 5 steps) on 16 vCPUs (AMD EPYC), summing to 4.1 h.", "r²SCAN single point, 27 runs: from 16 s (16 atoms, 810 k-points) to 17 min (96 atoms, 45 k-points, cell with vacuum) on 16 vCPUs, summing to 2.0 h.", "r²SCAN single point, 3 runs (16 atoms): from 15 s (150 k-points) to 26 s (160 k-points) on 4 vCPUs (AMD EPYC), summing to 62 s.", "r²SCAN single point, 3 runs (96 atoms, 45 k-points, cell with vacuum): 15 to 16 min each on 32 vCPUs (AMD EPYC), summing to 46 min.", "r²SCAN single point with band energies, 2 runs (cell with vacuum): 7.7 min (80 atoms, 20 k-points, bands at 17 k-points) and 24 min (96 atoms, 16 k-points, bands at 14 k-points) on 16 vCPUs (AMD EPYC).", "r²SCAN single point with band energies, 2 runs (16 atoms, bands at 1 k-point): 9 s (54 k-points) and 14 s (5×5×5 k-mesh) on 4 vCPUs (AMD EPYC).", "HSE06 single point with band energies (16 atoms, 54 k-points, bands at 5 k-points): 78 s on 16 vCPUs (AMD EPYC).", "HSE06 single point, 2 runs (cell with vacuum): 31 min (32 atoms, 16 k-points) and 99 min (48 atoms, 6 k-points) on 16 vCPUs (AMD EPYC).", "HSE06 single point, 3 runs (64 atoms, cell with vacuum): from 39 min (4 k-points) to 68 min (8 k-points) on 32 vCPUs (AMD EPYC), summing to 2.8 h.", "Together these used 262 vCPU-hours.", "These runs were for 6 cuts of its faces together."]}}